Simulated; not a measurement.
{"fragment": "RhCl", "formula": "RhCl", "covered_by": "Cl*, 3 in the cell, or 3.0 a nm²", "face": "Rh(111)", "about": "Part of a network of reactions for the thermal atomic layer deposition of Rh on itself. The slab was cut from the crystal at rev-vdW-DF2's lattice (a = 3.811 Å), and is 6.6 Å thick, with its lowest 50% of atoms held. In rev-vdW-DF2's tests of this slab with Cl, CO and an adatom, a finer k-mesh than the energies' moved an energy of adsorption by up to 0.01 eV (0.6%), a wider cell (where the site was the same) by 0.04 eV (2.1%), and more held layers by 0.06 eV (3.0%), where the percentages are of those energies' mean size. The clean slab has no moment in rev-vdW-DF2, but r²SCAN+rVV10 has a magnetic state that is 3 meV an atom lower, which isn't used.", "method": "Plane-wave PAW DFT in our DFT code. rev-vdW-DF2 made the structures and vibrations, from starts that learned potentials proposed, and r²SCAN+rVV10, optB88-vdW and RPBE are single points on those structures. optB88-vdW is close kin to rev-vdW-DF2, so their agreement shows little. RPBE has no dispersion, so it binds large fragments too weakly, to the slab and to each other. A star marks what is adsorbed. Energies are electronic, with no zero-point energy unless they say so. PET-MAD ran with D3 dispersion. The slab is Rh64, with its lowest 32 atoms held, in a cell of 1.01 nm² by 25 Å, with a dipole correction. Its k-mesh is 2×2 shifted for structures and 3×3 shifted for energies, which are extrapolated from a Gaussian smearing of 0.2 eV. Each energy had a search for lower electronic states. rev-vdW-DF2's also tested for a magnet, and the other methods have spin only where it found one. In a bond or a structure the slab's atoms are marked (s) and the layer's (l), and z is from the slab's highest atom under the layer alone. Atoms count as bonded within 1.22 times the sum of their covalent radii plus 0.1 Å, and hollows of different stacking aren't told apart. Wavenumbers are with the slab held still, so by the reduced mass the stretch of a bond to one of its atoms is too low, by up to about half where that atom is much the lighter. The layer is held still too, so the stretch of a heavy atom's bond to one of its light atoms can be several times too low. The layer's copies are spectators, and whatever the equation names is added to them. Every structure has that same count, which stay whole on the slab but are arranged anew, and its energy is taken against the layer alone, as its own search arranged it, which needn't be the lowest way. What is added can squeeze the spectators into the rest of a small cell, which can cost more than on a wide face at this coverage. Only a metal atom that is added, bare or in a complex, may bond to spectators, and not if one of its ligands is their like. Any other bond to one counts as another species, and so as another step. Whether such a layer would form, or last at a process's temperature, isn't tested here.", "the_layer_alone_in_rev-vdW-DF2": {"copies_by_their_bonds": {"Cl to 3 Rh": 3}}, "known_errors": ["Against 9 binding energies of H, O and small molecules on Ru, Rh and Ir, derived from measurements, the mean absolute error was 0.33 eV (29% of the mean size) in rev-vdW-DF2, 0.49 (43%) in r²SCAN+rVV10, 0.33 (29%) in optB88-vdW and 0.29 (25%) in RPBE. In rev-vdW-DF2, all of them were too strong. RPBE's error is mostly that of NH₃ and two alkanes, which it binds too weakly or not at all. In rev-vdW-DF2, 7 differences between them of over 0.2 eV (0.61 on average) were 25% off, and 100% had the right sign. So rev-vdW-DF2 missed our pass mark (0.2 eV and 25%, with differences under 50% off and 85% right in sign). Trends between faces are barely tested. No measured case had a halogen, a precursor or a large ligand, or was on Mo or a compound.", "In all 26 whole reactions that were checked against tabulated enthalpies (of metal halides, carbonyls and RuO₄), all four methods put the way from the gaseous precursor to the film too far uphill, by a mean 1.6 to 1.9 eV a molecule (47% to 57% of the mean size). Their spread doesn't show this error, and how it's shared among the steps is unknown.", "That check is of clean faces. Among spectators only two values were checked, water's binding among O on Ru and CO's barrier to burning among O on Rh (with 0.44 of a layer, against the measured 0.5), and the mean absolute error was 0.18 eV (20% of the mean size) in rev-vdW-DF2, 0.33 (37%) in r²SCAN+rVV10, 0.18 (21%) in optB88-vdW and 0.27 (30%) in RPBE. These are too few for a pass.", "A lower arrangement may exist. A fragment that is no step's reactant has seldom had such a start.", "Of 161 random states and tops on covered faces, a search twice as long from another seed found one lower by over 0.1 eV for 29 (18%), by 1.12 eV at most, and only a higher one for 25. It found one for 1 of the 2 that had none.", "In 14 random cases with no spin in the narrower cells, VASP's r²SCAN+rVV10 gave the saddles' heights over their two ends within 0.008 eV of this program's on average (1.0% of their mean size), and 0.04 eV at worst."], "search": "The learned potential PET-MAD relaxed 56 starts, and then 32 changes to the lowest. Some were set aside, as it bonded to a spectator (11 starts). Another learned potential relaxed the lowest again. DFT relaxed 5 of the proposed structures.", "reaction": "Rh(solid) + HCl(g) → RhCl* + 0.5 H2(g)", "its_energy_eV": {"covered": {"rev-vdW-DF2": 0.29, "r²SCAN+rVV10": 0.18, "optB88-vdW": 0.16, "RPBE": 0.62, "range": "0.46 eV, 147% of their mean size (0.13 eV without RPBE)", "signs": "agree"}, "clean": {"rev-vdW-DF2": 0.24, "r²SCAN+rVV10": 0.11, "optB88-vdW": 0.12, "RPBE": 0.54}}, "rise_from_the_clean_face_eV": {"rev-vdW-DF2": 0.06, "r²SCAN+rVV10": 0.07, "optB88-vdW": 0.04, "RPBE": 0.08, "range": "0.04 eV, of values near zero (0.03 eV without RPBE)", "signs": "agree"}, "in_rev-vdW-DF2": {"bonded": "Rh to 3 Rh; Cl to 1 Rh", "bonded_on_the_clean_face": "Rh to 3 Rh; Cl to 1 Rh", "bonds_to_the_slab_Å": {"Rh1–Rh(s)": [2.44, 2.44, 2.67], "Cl2–Rh(s)": [2.43]}, "own_bonds_Å": {"Rh1–Cl2": 2.34}, "bader_charge_e": -0.21, "bader_charges_e": {"Rh1": 0.19, "Cl2": -0.4}, "work_function_eV": {"the_layer_alone": 5.26, "with_it": 5.18}, "wavenumbers_cm-1": "60 67 105 169 178 241", "to_the_nearest_spectators_Å": ["Rh1–Cl(l) 4.41", "Rh1–Cl(l) 4.42", "Rh1–Cl(l) 5.51"], "structure_Å": "Rh1 0.00 0.00 1.90; Cl2 1.97 1.14 2.45; Rh(s) -1.64 -0.95 0.02; Rh(s) 1.09 -1.00 -0.04; Rh(s) -0.33 1.44 -0.04; Rh(s) 2.38 1.38 0.06; Cl(l) -1.67 -4.08 1.86; Cl(l) -4.37 0.61 1.85; Cl(l) 3.72 -4.07 1.85"}, "run_times": ["a search for a fragment's layers with the learned potential PET-MAD (80 atoms): 1,320 s on 16 vCPUs (AMD EPYC).", "anneals by molecular dynamics, and relaxations with a learned potential, and not DFT (67 atoms): 103 s on one shared H100.", "relaxations with a learned potential, and not DFT, 2 runs (67 to 69 atoms): 1 s each on one shared H100.", "rev-vdW-DF2 relaxation of a slab in our DFT code, 9 runs (67 to 69 atoms): 30 to 253 s each on 16 vCPUs (AMD EPYC, Intel Xeon).", "rev-vdW-DF2 single point on a slab in our DFT code, with a search for lower electronic states, 5 runs (67 to 69 atoms): 25 to 279 s each on 16 vCPUs (AMD EPYC).", "a search for a fragment's poses with the learned potential PET-MAD (66 atoms): 78 s on 16 vCPUs (AMD EPYC).", "a search for a fragment's poses among spectators with the learned potential PET-MAD (69 atoms): 146 s on 16 vCPUs (AMD EPYC).", "r²SCAN+rVV10 single point on a slab in our DFT code, with a search for lower electronic states, 2 runs (67 to 69 atoms): 103 to 110 s each on 16 vCPUs (AMD EPYC).", "optB88-vdW single point on a slab in our DFT code, with a search for lower electronic states, 2 runs (67 to 69 atoms): 43 to 57 s each on 16 vCPUs (AMD EPYC, Intel Xeon).", "RPBE single point on a slab in our DFT code, with a search for lower electronic states, 2 runs (67 to 69 atoms): 30 to 35 s each on 16 vCPUs (AMD EPYC).", "rev-vdW-DF2 force constants of an adsorbate by finite differences in our DFT code (69 atoms): 339 s on 16 vCPUs (Intel Xeon)."]}